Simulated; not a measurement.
{"formula": "Hf0.762W0.238Se2", "space_group": "P-3m1", "property": "random alloy", "of": {"alloy": "Hf1-xWxSe2", "x": 0.238}, "method": {"name": "r²SCAN+rVV10 on a special quasirandom cell of 63 atoms, at 0 K and without the entropy of mixing; the gap is HSE06's without spin–orbit coupling, from that cell's highest filled level to its lowest empty one", "program": "The DFT code, and icet 4.0 for the arrangement", "known_error": "We have no test on such magnets, and in our tests on 44 magnetic insulators of 3d metals HSE06 missed the measured gap by 0.7 eV on average."}, "notes": ["The gap is that of one small arrangement, whose outermost levels may lie on a few atoms, so it can differ in a larger cell.", "Without a U, r²SCAN's gap in a compound with moments on an open d shell can be several times too narrow, or missing.", "HSE06 can hold up the moments of an open d shell, and open a false gap in a compound that is really a metal, or make a real gap far too wide.", "Spin–orbit coupling is left out, though it is strong on W, and can change or remove the moments, and with them the order and any gap.", "The distances are means over each shared site's 6 nearest atoms.", "The formation energy is relative to hcp Hf, bcc W and trigonal Se."], "caution": "Some of these results are doubtful; see the notes after them.", "values": {"band_gap_eV": 0.46, "mixing_energy_meV_per_atom": 24.5, "interaction_parameter_eV_per_shared_site": 0.405, "formation_energy_eV_per_atom": -1.231, "net_spin_moment_μB_per_atom": 0.03, "mean_sizes_of_spin_moments_in_atomic_spheres_μB": {"W": 0.24}, "density_g_per_cm3": 7.74, "volume_Å3_per_atom": 24.16, "volume_above_vegards_law_percent": 0.1, "mean_nearest_neighbour_distances_Å": {"Hf–Se": 2.66, "W–Se": 2.61}}, "structure": {"cell": {"a": 3.663, "c": 6.238}, "sites": [[{"Hf": 0.762, "W": 0.238}, "1a", 0, 0, 0], ["Se", "2d", "1/3", "2/3", 0.2533]], "relaxed_in": "r²SCAN+rVV10", "starting_structure": "one between the relaxed HfSe2 and WSe2, both begun in the structure of HfSe2, which is a calculated one from the Materials Project"}, "ground_state": {"method": "r²SCAN+rVV10", "program": "dft", "energy_above_hull_meV_per_atom": 92}, "notes_on_the_results": {"notes": ["Those differ slightly, which adds to the error of any difference between the runs, and can by itself fail a check.", "By a learned potential, WSe2 would distort in this structure and gain 141 meV per atom. Its energy and volume leave that out, while the alloy's cell was free to distort, so the mixing energy may be too low, and the departure from Vegard's law may be the distortion's.", "Among measured and predicted phases the hull is of HfSe2 (P-3m1) and WSe2 (P6_3/mmc), and lies 67 meV per atom below the end members in this structure, from which the mixing energy is taken.", "Neither end member was found to have moments, and the cell was started with parallel spins on W. Another cell, which was started without spin, gave a mixing energy of 26.9 meV per atom, at x = 0.238. No other start was tried, so a lower state may exist.", "Two W atoms in the cell lie only 2.80 Å apart, against 3.59 for the nearest two of Hf, so its values may be those of bonded pairs.", "The structure is the supercell's average, in HfSe2's symmetry, and the atoms lie up to 0.48 Å from its sites. A learned potential took the relaxation's first steps, and DFT finished it."]}, "run_times": {"this_property": ["r²SCAN+rVV10 single point, 3 runs (3 atoms): from 4 s (196 k-points) to 5 s (600 k-points) on 4 vCPUs, summing to 14 s.", "r²SCAN+rVV10 relaxation, 2 runs (3 atoms): 11 s (288 k-points, 7 steps) and 17 s (600 k-points, 3 steps) on 4 vCPUs (Intel Xeon).", "r²SCAN+rVV10 single point with band energies, 3 runs (3 atoms, 320 k-points): from 6 s (bands at 30 k-points) to 12 s (bands at 207 k-points) on 4 vCPUs, summing to 26 s.", "r²SCAN+rVV10+SOC single point with band energies (3 atoms, 196 k-points, bands at 10 k-points): 5 s on 4 vCPUs (AMD EPYC).", "r²SCAN+rVV10+SOC single point with band energies (3 atoms, 196 k-points, with a search for the band edges over many further k-points): 3 s on 16 vCPUs (AMD EPYC).", "The learned potential PET-MAD, first guess at the structure, which DFT may not use (3 atoms): 11 s on 4 vCPUs (AMD EPYC).", "r²SCAN+rVV10 single point, 9 runs: from 6 s (3 atoms, 196 k-points, spin-polarised) to 41 s (3 atoms, 1,680 k-points) on 4 vCPUs (AMD EPYC), summing to 2.0 min.", "r²SCAN+rVV10 single point, 3 runs: from 7 s (6 atoms, 288 k-points, spin-polarised, light settings) to 8.1 min (63 atoms, 80 k-points) on 16 vCPUs (AMD EPYC), summing to 8.3 min.", "r²SCAN+rVV10 single point (63 atoms, 80 k-points, spin-polarised): 8.7 min on 32 vCPUs (AMD EPYC).", "r²SCAN+rVV10 relaxation, 3 runs (3 atoms): from 8 s (243 k-points, 5 steps) to 14 s (726 k-points, 7 steps) on 4 vCPUs (AMD EPYC), summing to 30 s.", "r²SCAN+rVV10 relaxation, 3 runs: from 14 s (3 atoms, 4,000 k-points, 6 steps) to 15 min (63 atoms, 36 k-points, spin-polarised, 5 steps) on 16 vCPUs, summing to 24 min.", "r²SCAN+rVV10 single point with band energies (3 atoms, 864 k-points, bands at 406 k-points): 8 s on 4 vCPUs (AMD EPYC).", "r²SCAN+rVV10 single point with band energies, 5 runs (63 atoms, 80 k-points, spin-polarised): from 9.0 min (bands at 15 k-points) to 16 min (bands at 70 k-points) on 32 vCPUs (AMD EPYC), summing to 59 min.", "The learned potential PET-OMat, relaxations of the shaken end members, with the choice of their supercell (63 atoms): 2.7 min on 4 vCPUs (AMD EPYC).", "icet and the learned potential PET-OMat, search for a special quasirandom structure, and its relaxation to start DFT from (63 atoms): 2.8 min on 4 vCPUs (AMD EPYC).", "r²SCAN+rVV10 relaxation, unconverged (63 atoms, 36 k-points, 6 steps): 8.3 min on 16 vCPUs (AMD EPYC).", "r²SCAN+rVV10 relaxation, unconverged, 2 runs (63 atoms, 36 k-points, spin-polarised): 15 min (6 steps) and 18 min (7 steps) on 32 vCPUs (AMD EPYC).", "HSE06 single point with band energies, 2 runs (63 atoms, 4 k-points, bands at 3 k-points, spin-polarised): 7.3 to 14 min each on 32 vCPUs.", "PBEsol+U single point, with its SCF unconverged, 2 runs (63 atoms, 4 k-points, spin-polarised): 19 to 27 min each on 16 vCPUs (AMD EPYC).", "PBEsol+U single point (63 atoms, 4 k-points, spin-polarised): 32 min on 32 vCPUs (AMD EPYC).", "PBEsol+U single point (63 atoms, 4 k-points, spin-polarised): 6.0 min on 16 vCPUs (Intel Xeon).", "PBEsol+U search for the lowest filling of the orbitals (63 atoms, 4 k-points, spin-polarised, light settings): 15 min on 32 vCPUs (Intel Xeon).", "PBEsol+U single point, 6 runs (63 atoms, 4 k-points, spin-polarised): 45 s to 2.1 min each on 16 vCPUs, summing to 7.9 min.", "Together these used 118 vCPU-hours.", "Of these, the runs added for a random alloy's supercell (methods run: r²SCAN+rVV10, a learned potential, HSE06, PBEsol+U) used 118 vCPU-hours.", "A calculation may also rest on runs that weren't added for it.", "Its runs, timed or not, include those on its pure end members."]}}